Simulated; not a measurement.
{"formula": "Rb2ClF6", "space_group": "I4/mmm", "property": "Bader charges", "method": {"name": "r²SCAN, with Bader's analysis of the density", "program": "our DFT code", "known_error": "In our tests on over 100 crystals, our DFT code's and VASP's mean charges of an element differed by 0.01 e in the median, and by about 0.3 e at most, in perchlorates, where our DFT code's match a calculation with all the electrons."}, "notes": ["Sites are numbered by element in the order of the structure's list, and are given only where an element's atoms differ by 0.05 e or more.", "A Bader charge is not an oxidation state: in a salt it's usually smaller, and in an alloy it also counts how the atoms share the space.", "Our own script averages the atoms' charges, and gives any maximum of the density on a bond between two like atoms of a non-metal or metalloid to those atoms.", "The remaining notes are on the crystal's structure and ground state.", "r²SCAN can choose the wrong magnetic order, or give one to a crystal that really has none."], "caution": "The crystal's structure or ground state is in some doubt; see the notes after the results.", "structure": {"cell": {"a": 5.73, "c": 9.629}, "sites": [["Rb", "4d", 0, 0.5, 0.25], ["Cl", "2a", 0, 0, 0], ["F", "4e", 0, 0, 0.242], ["F", "8h", 0.2212, 0.2212, 0]], "relaxed_in": "r²SCAN", "starting_structure": "a calculated one from the Alexandria database"}, "values": {"mean_charges_e": {"Rb": 0.92, "Cl": 1.45, "F": -0.55}, "charges_of_unlike_sites_e": {"F1": -0.64, "F2": -0.51}, "mean_basin_volumes_Å3": {"Rb": 25.1, "Cl": 10.1, "F": 16.0}}, "ground_state": {"method": "r²SCAN", "program": "our DFT code", "energy_above_hull_meV_per_atom": 32, "magnetic_order": "antiferromagnetic", "kind_of_order_is_decided_in_this_method": false}, "notes_on_the_results": {"notes": ["The remaining notes are on the crystal's structure and ground state.", "The magnetic order is undecided, since the lowest states are too close to rank with confidence.", "The gap depends on the order: in r²SCAN and on the same k-points, another state, with a net moment of 1.0 μB per formula unit, has a gap that is 0.19 eV narrower.", "Where a spin is spread over several atoms, as here, the gap in r²SCAN was typically about half of HSE06's in our tests."]}, "run_times": {"this_property": ["Our DFT code, r²SCAN single point with Bader charges (18 atoms, 128 k-points, spin-polarised): 29 s on 16 vCPUs (Intel Xeon)."]}}